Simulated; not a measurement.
{"formula": "Ta2Ni21B6", "space_group": "Fm-3m", "property": "shifts of the vibrations at Γ with pressure", "method": {"name": "harmonic modes at Γ, from force constants by perturbation theory in r²SCAN, in cells with 2% less and more volume, with the shape and atoms relaxed", "program": "The DFT code, with our own scripts for the modes and their slopes", "known_error": "In our only test on a metal, Sb, the slope was nearly twice the measured one, while in 14 insulators without moments, half of 62 measured slopes, all under 10 cm⁻¹ per GPa, were met within 0.4."}, "notes": ["A Grüneisen parameter is −d ln ν/d ln V, and a slope is that times the frequency over the bulk modulus, both at zero pressure and 0 K.", "In our tests, two codes' Grüneisen parameters differed by up to 0.15 for lines above 170 cm⁻¹, and mostly by up to 0.4 for those from 90 to 150, and none under 90 was compared. For a line near 90 cm⁻¹ that pressure softens fast, they were −5.9 and −4.4.", "In our tests on 20 non-magnetic metals in r²SCAN, 1.5 times the k-points along each axis changed the highest line's Grüneisen parameter by 3% or less in 18, and by 10 and 14% in the other two.", "The k-points can move a metal's low modes far: in our tests a denser mesh raised one by half in one metal, and made a large imaginary one real in another.", "The values leave out spin–orbit coupling."], "caution": "Some of these results are doubtful; see the notes after them.", "values": {"highest_mode_slope_cm-1_per_GPa": 3.9, "highest_mode_gruneisen_parameter": 1.76, "least_gruneisen_parameter_of_modes_from_50_cm-1": 1.53, "modes": [{"frequency_cm-1": 93, "symmetry": "T2g", "allowed_in": "Raman", "gruneisen_parameter": 1.6, "slope_cm-1_per_GPa": 0.6, "kinetic_energy_and_motion": "Ta 80%, Ni 20%"}, {"frequency_cm-1": 122, "symmetry": "T1u", "allowed_in": "infrared", "gruneisen_parameter": 2.2, "slope_cm-1_per_GPa": 1.0, "kinetic_energy_and_motion": "Ta 54%, Ni 46%"}, {"frequency_cm-1": 123, "symmetry": "T1g", "allowed_in": "neither Raman nor infrared", "gruneisen_parameter": 1.7, "slope_cm-1_per_GPa": 0.8, "kinetic_energy_and_motion": "Ni 99%"}, {"frequency_cm-1": 140, "symmetry": "Eu", "allowed_in": "neither Raman nor infrared", "gruneisen_parameter": 1.8, "slope_cm-1_per_GPa": 1.0, "kinetic_energy_and_motion": "Ni 100%"}, {"frequency_cm-1": 143, "symmetry": "T1u", "allowed_in": "infrared", "gruneisen_parameter": 1.8, "slope_cm-1_per_GPa": 1.0, "kinetic_energy_and_motion": "Ni 82%"}, {"frequency_cm-1": 160, "symmetry": "T2u", "allowed_in": "neither Raman nor infrared", "gruneisen_parameter": 1.6, "slope_cm-1_per_GPa": 1.0, "kinetic_energy_and_motion": "Ni 100%"}, {"frequency_cm-1": 181, "symmetry": "A2u", "allowed_in": "neither Raman nor infrared", "gruneisen_parameter": 1.53, "slope_cm-1_per_GPa": 1.1, "kinetic_energy_and_motion": "Ni 100%"}, {"frequency_cm-1": 184, "symmetry": "T1g", "allowed_in": "neither Raman nor infrared", "gruneisen_parameter": 1.83, "slope_cm-1_per_GPa": 1.3, "kinetic_energy_and_motion": "Ni 97%"}, {"frequency_cm-1": 184, "symmetry": "T2g", "allowed_in": "Raman", "gruneisen_parameter": 1.95, "slope_cm-1_per_GPa": 1.4, "kinetic_energy_and_motion": "Ni 98%"}, {"frequency_cm-1": 188, "symmetry": "A2g", "allowed_in": "neither Raman nor infrared", "gruneisen_parameter": 2.6, "slope_cm-1_per_GPa": 1.9, "kinetic_energy_and_motion": "Ni 100%"}, {"frequency_cm-1": 190, "symmetry": "Eg", "allowed_in": "Raman", "gruneisen_parameter": 1.59, "slope_cm-1_per_GPa": 1.2, "kinetic_energy_and_motion": "Ni 90%"}, {"frequency_cm-1": 195, "symmetry": "T1u", "allowed_in": "infrared", "gruneisen_parameter": 1.69, "slope_cm-1_per_GPa": 1.3, "kinetic_energy_and_motion": "Ni 91%"}, {"frequency_cm-1": 199, "symmetry": "T2u", "allowed_in": "neither Raman nor infrared", "gruneisen_parameter": 2.33, "slope_cm-1_per_GPa": 1.8, "kinetic_energy_and_motion": "Ni 98%"}, {"frequency_cm-1": 208, "symmetry": "Eu", "allowed_in": "neither Raman nor infrared", "gruneisen_parameter": 2.07, "slope_cm-1_per_GPa": 1.6, "kinetic_energy_and_motion": "Ni 100%"}, {"frequency_cm-1": 212, "symmetry": "T2g", "allowed_in": "Raman", "gruneisen_parameter": 2.04, "slope_cm-1_per_GPa": 1.7, "kinetic_energy_and_motion": "Ni 86%"}, {"frequency_cm-1": 218, "symmetry": "T1g", "allowed_in": "neither Raman nor infrared", "gruneisen_parameter": 1.76, "slope_cm-1_per_GPa": 1.5, "kinetic_energy_and_motion": "Ni 95%"}, {"frequency_cm-1": 248, "symmetry": "T1u", "allowed_in": "infrared", "gruneisen_parameter": 2.1, "slope_cm-1_per_GPa": 2.0, "kinetic_energy_and_motion": "Ni 99%"}, {"frequency_cm-1": 250, "symmetry": "A2u", "allowed_in": "neither Raman nor infrared", "gruneisen_parameter": 2.06, "slope_cm-1_per_GPa": 2.0, "kinetic_energy_and_motion": "Ni 100%"}, {"frequency_cm-1": 271, "symmetry": "T1u", "allowed_in": "infrared", "gruneisen_parameter": 1.94, "slope_cm-1_per_GPa": 2.0, "kinetic_energy_and_motion": "Ni 94%"}, {"frequency_cm-1": 275, "symmetry": "T2g", "allowed_in": "Raman", "gruneisen_parameter": 1.84, "slope_cm-1_per_GPa": 1.9, "kinetic_energy_and_motion": "Ni 95%"}, {"frequency_cm-1": 280, "symmetry": "T2u", "allowed_in": "neither Raman nor infrared", "gruneisen_parameter": 1.75, "slope_cm-1_per_GPa": 1.9, "kinetic_energy_and_motion": "Ni 96%"}, {"frequency_cm-1": 282, "symmetry": "A1g", "allowed_in": "Raman", "gruneisen_parameter": 1.57, "slope_cm-1_per_GPa": 1.7, "kinetic_energy_and_motion": "Ni 97%"}, {"frequency_cm-1": 287, "symmetry": "Eg", "allowed_in": "Raman", "gruneisen_parameter": 1.74, "slope_cm-1_per_GPa": 1.9, "kinetic_energy_and_motion": "Ni 96%"}, {"frequency_cm-1": 293, "symmetry": "T1u", "allowed_in": "infrared", "gruneisen_parameter": 1.8, "slope_cm-1_per_GPa": 2.0, "kinetic_energy_and_motion": "Ni 96%"}, {"frequency_cm-1": 296, "symmetry": "T2g", "allowed_in": "Raman", "gruneisen_parameter": 1.95, "slope_cm-1_per_GPa": 2.2, "kinetic_energy_and_motion": "Ni 99%"}, {"frequency_cm-1": 310, "symmetry": "A1g", "allowed_in": "Raman", "gruneisen_parameter": 1.94, "slope_cm-1_per_GPa": 2.3, "kinetic_energy_and_motion": "Ni 99%"}, {"frequency_cm-1": 315, "symmetry": "Eg", "allowed_in": "Raman", "gruneisen_parameter": 1.86, "slope_cm-1_per_GPa": 2.2, "kinetic_energy_and_motion": "Ni 99%"}, {"frequency_cm-1": 463, "symmetry": "Eg", "allowed_in": "Raman", "gruneisen_parameter": 2.16, "slope_cm-1_per_GPa": 3.8, "kinetic_energy_and_motion": "B 85%, Ni 15%; stretches Ni–B"}, {"frequency_cm-1": 467, "symmetry": "T1u", "allowed_in": "infrared", "gruneisen_parameter": 2.1, "slope_cm-1_per_GPa": 3.8, "kinetic_energy_and_motion": "B 88%; stretches Ni–B"}, {"frequency_cm-1": 503, "symmetry": "A1g", "allowed_in": "Raman", "gruneisen_parameter": 1.78, "slope_cm-1_per_GPa": 3.4, "kinetic_energy_and_motion": "B 96%; stretches Ni–B"}, {"frequency_cm-1": 531, "symmetry": "T1g", "allowed_in": "neither Raman nor infrared", "gruneisen_parameter": 2.09, "slope_cm-1_per_GPa": 4.2, "kinetic_energy_and_motion": "B 91%; stretches Ni–B"}, {"frequency_cm-1": 558, "symmetry": "T2u", "allowed_in": "neither Raman nor infrared", "gruneisen_parameter": 1.93, "slope_cm-1_per_GPa": 4.1, "kinetic_energy_and_motion": "B 94%; stretches Ni–B"}, {"frequency_cm-1": 570, "symmetry": "T1u", "allowed_in": "infrared", "gruneisen_parameter": 1.82, "slope_cm-1_per_GPa": 4.0, "kinetic_energy_and_motion": "B 95%; stretches Ni–B"}, {"frequency_cm-1": 580, "symmetry": "T2g", "allowed_in": "Raman", "gruneisen_parameter": 1.76, "slope_cm-1_per_GPa": 3.9, "kinetic_energy_and_motion": "B 98%; stretches Ni–B"}], "bulk_modulus_GPa": 261}, "structure": {"cell": {"a": 10.424}, "sites": [["Ta", "8c", 0.25, 0.25, 0.25], ["Ni", "4a", 0, 0, 0], ["Ni", "32f", 0.3841, 0.3841, 0.3841], ["Ni", "48h", 0, 0.1703, 0.1703], ["B", "24e", 0.2679, 0, 0]], "relaxed_in": "r²SCAN", "starting_structure": "a calculated one from the Materials Project"}, "ground_state": {"method": "r²SCAN", "program": "dft", "energy_above_hull_meV_per_atom": 0, "magnetic_order": "none"}, "notes_on_the_results": {"notes": ["If it's really a metal, free electrons largely hide the infrared lines.", "A separate calculation of its harmonic spectrum, by frozen waves, found no imaginary mode at its own wavevectors."]}, "run_times": {"this_property": ["r²SCAN relaxation in a fixed cell, 3 runs (29 atoms, 7×7×7 k-mesh, 3 steps): 18 to 19 s each on 16 vCPUs (AMD EPYC), summing to 56 s.", "r²SCAN DFPT Γ-point phonons with their ground state, 3 runs (29 atoms, 7×7×7 k-mesh): 2.6 to 3.2 h each on 16 vCPUs (AMD EPYC), summing to 9.0 h.", "Together these used 144 vCPU-hours."]}}